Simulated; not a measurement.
{"formula": "K2BaAcF8", "space_group": "I-4m2", "property": "magnetic ground state among collinear orders", "method": {"name": "r²SCAN", "program": "dft", "known_error": "On oxides and halides that come out as metals without a U in our tests, it told rightly whether a magnet has a net moment or is an antiferromagnet in 25 of 44, and gave moments to 32 of 38 that have no magnetic order."}, "notes": ["The moments are spins alone, and a site's is that within a sphere whose radius is about 0.4 of its atom's shortest bond.", "The values with spin–orbit coupling rest on a further run, with no atom moved and the spins started along c. All the others leave it out.", "r²SCAN can give a metal moments that are too large, or that the real one lacks, and can choose the wrong order."], "caution": "Some of these results are doubtful; see the notes after them.", "values": {"magnetic_order": "ferromagnetic", "kind_of_order_is_decided_in_this_method": false, "net_moment_μB_per_formula_unit": 1.0, "magnetisation_T": 0.051, "site_moments_μB": {"F": 0.13}, "spin_polarisation_at_fermi_level_percent": -100, "whole_band_gap_of_the_insulating_spin_eV": 7.81, "with_spin_orbit": {"net_spin_moment_μB_per_formula_unit": 0.94}, "without_it_on_the_same_k_points": {"net_spin_moment_μB_per_formula_unit": 1.0}, "list_of_orders": [{"order": "parallel spins", "energy_meV_per_magnetic_atom": 0}, {"order": "no moments", "energy_meV_per_magnetic_atom": 6.6}]}, "structure": {"cell": {"a": 6.129, "c": 12.176}, "sites": [["K", "2a", 0, 0, 0], ["K", "2c", 0, 0.5, 0.25], ["Ba", "2b", 0, 0, 0.5], ["Ac", "2d", 0, 0.5, 0.75], ["F", "16j", 0.2291, 0.2612, 0.63]], "relaxed_in": "r²SCAN", "starting_structure": "a calculated one from the Alexandria database"}, "ground_state": {"method": "r²SCAN", "program": "dft", "energy_above_hull_meV_per_atom": 78}, "notes_on_the_results": {"notes": ["By their coarse meshes of k-points, the list's energies can be several meV off.", "The polarisation is averaged over about 0.1 eV, and is negative since it favours the minority spin.", "The magnetic order is undecided, since a rougher run with opposed spins, which are slight within the atomic spheres, ended near or below parallel spins and wasn't followed up. The values are for the lowest of the other states.", "No state is clearly lower than this one, of those found from seven collinear starts. The list's distances and energies, per F, are from rougher runs with fewer k-points, on the structure relaxed from parallel spins. With the full k-points, and relaxed only where that promised a gain, the best other state lies 6.6 meV per F higher. One rougher run, whose opposed spins are slight within the atomic spheres, ended 2.5 meV per F above parallel spins, and isn't counted among the other states. So parallel spins may lead by less or not at all.", "The ground state's Fermi level lies less than 0.1 eV below a gap of about 7.6 eV, with 1 hole between them for every 12 atoms. It is a half-metal, with its gap in the majority spin. The crystal's carriers and moments are those of holes in its anions' p bands. A functional without exact exchange spreads such holes too far, and so can a hybrid on the same symmetric structure. A real crystal would probably trap them, on single anions or in bonds between two, and not be a magnetic metal.", "Spin–orbit coupling takes the ground state's density of states at the Fermi level from 1.30 to 0.56 per eV per atom. So large a change may come from a sharp peak, and is then unreliable."]}}